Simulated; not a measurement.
{"formula": "IrV3Te8", "space_group": "C2/m", "property": "Bader charges", "method": {"name": "r²SCAN+rVV10, with Bader's analysis of the density", "program": "our DFT code", "known_error": "In our tests on over 100 crystals, our DFT code's and VASP's mean charges of an element differed by 0.01 e in the median, and by about 0.3 e at most, in perchlorates, where our DFT code's match a calculation with all the electrons."}, "notes": ["Sites are numbered by element in the order of the structure's list, and are given only where an element's atoms differ by 0.05 e or more.", "A Bader charge is not an oxidation state: in a salt it's usually smaller, and in an alloy it also counts how the atoms share the space.", "Our own script averages the atoms' charges, and gives any maximum of the density on a bond between two like atoms of a non-metal or metalloid to those atoms.", "Electrons between the atoms, as in an electride, count as an atom's unless the density has a maximum there.", "The values leave out spin–orbit coupling.", "The remaining notes are on the crystal's structure and ground state.", "r²SCAN+rVV10 can give a metal moments that are too large, or that the real one lacks, and can choose the wrong order."], "caution": "The crystal's structure or ground state is in some doubt; see the notes after the results.", "structure": {"cell": {"a": 12.324, "b": 7.448, "c": 14.155, "beta": 106.28}, "sites": [["Ir", "4i", 0.2249, 0, 0.2522], ["V", "4i", 0.2599, 0, 0.7504], ["V", "8j", 0.0176, 0.2196, 0.252], ["Te", "4i", 0.123, 0, 0.3945], ["Te", "4i", 0.1235, 0, 0.8768], ["Te", "4i", 0.3806, 0, 0.6256], ["Te", "4i", 0.3831, 0, 0.1516], ["Te", "8j", 0.1266, 0.2498, 0.1192], ["Te", "8j", 0.1327, 0.2595, 0.6367]], "relaxed_in": "r²SCAN+rVV10", "starting_structure": "a calculated one from the Alexandria database"}, "values": {"mean_charges_e": {"Ir": -0.46, "V": 1.13, "Te": -0.36}, "charges_of_unlike_sites_e": {"Te1": -0.33, "Te2": -0.55, "Te3": -0.53, "Te4": -0.28, "Te5": -0.31, "Te6": -0.3}, "mean_basin_volumes_Å3": {"Ir": 19.4, "V": 11.2, "Te": 32.4}}, "ground_state": {"method": "r²SCAN+rVV10", "program": "our DFT code", "energy_above_hull_meV_per_atom": 85, "magnetic_order": "antiferromagnetic"}, "notes_on_the_results": {"notes": ["The remaining notes are on the crystal's structure and ground state.", "The crystal's relaxation began in space group R-3m with 12 atoms in the primitive cell, and didn't keep that symmetry.", "Against the structure on which the magnetic orders were first compared, the lowest one's relaxation strains the crystal by up to 3.3% and shifts atoms by up to 0.34 Å."]}, "run_times": {"this_property": ["Our DFT code, r²SCAN+rVV10 single point with Bader charges (48 atoms, 100 k-points, spin-polarised): 9.7 min on 16 vCPUs (AMD EPYC)."]}}